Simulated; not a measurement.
{"formula": "Cs2MgGeO4", "space_group": "Pc", "property": "spin–orbit splittings at the band edges", "method": {"name": "r²SCAN with spin–orbit coupling", "program": "dft", "known_error": "In our tests on 11 semiconductors with no atom heavier than tellurium, r²SCAN's split-off energies were typically 5% under the measured ones (in Carrier and Wei, arXiv:cond-mat/0403409), while its gaps are usually too narrow, and its spin splittings have had only one test against measurement (Sakano et al., arXiv:1205.3005)."}, "notes": ["The bands, and so the gap, were made self-consistent with spin–orbit coupling, with no atom moved.", "The remaining notes are on the crystal's structure and ground state.", "The gap in r²SCAN is typically 20 to 30% too narrow, by our tests."], "structure": {"cell": {"a": 5.924, "b": 5.937, "c": 10.246, "beta": 125.32}, "sites": [["Cs", "2a", 0, 0.2224, 0], ["Cs", "2a", 0.2531, 0.277, 0.7535], ["Mg", "2a", 0.7472, 0.2711, 0.2516], ["Ge", "2a", 0.4967, 0.2287, 0.5014], ["O", "2a", 0.1414, 0.2508, 0.4173], ["O", "2a", 0.6172, 0.0368, 0.0916], ["O", "2a", 0.5484, 0.2545, 0.3496], ["O", "2a", 0.677, 0.439, 0.6471]], "relaxed_in": "r²SCAN", "starting_structure": "a guess, made by putting other elements into another crystal's structure, and relaxing or resizing it with learned potentials"}, "values": {"r²SCAN_gap_without_the_coupling_eV": 4.5, "r²SCAN_gap_with_the_coupling_eV": 4.5, "valence_top_at": "Γ", "conduction_bottom_at": "Γ", "valence_spin_splitting_meV": 7, "valence_spin_splitting_coefficient_α_eV_Å": 0.07, "conduction_spin_splitting_meV": 0, "conduction_spin_splitting_coefficient_α_eV_Å": "under 0.05"}, "ground_state": {"method": "r²SCAN", "program": "dft", "energy_above_hull_meV_per_atom": 0, "magnetic_order": "none"}, "notes_on_the_results": {"notes": ["Without the coupling, neither edge is a threefold level that lies clear of the other bands, so no split-off energy is given.", "Spins at the valence edge: the band's two branches lie 7.3 meV apart. The edge lies 0.063 Å⁻¹ from Γ, where time reversal makes them meet, and under 1 meV higher than the band there. Near Γ they part by 2αk, with a linear coefficient α of 0.07 eV Å along [1 0 1] and next to nothing across it. The spins keep mostly to one axis, along [0 1 0]. Their component along it makes up 100% of their squared length, with each direction of k weighted by its splitting squared. Rashba's pattern makes up 44% of the spins' squared length, with the same weights.", "Spins at the conduction edge: the band's two branches lie within 1 meV of each other. Near Γ they have no splitting that is linear in k, or one with a coefficient under 0.05 eV Å."]}, "run_times": {"this_property": ["r²SCAN+SOC single point with band energies (16 atoms, 36 k-points, with a search for the band edges over many further k-points): 81 s on 16 vCPUs (AMD EPYC)."]}}